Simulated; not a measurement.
{"formula": "MnCu4Sn", "space_group": "F-43m", "property": "Raman spectrum", "method": {"name": "harmonic modes at Γ, from force constants by displacements in r²SCAN", "program": "The DFT code, with our own scripts for the modes and their symmetries", "known_error": "In our tests on 8 metals, half of 23 measured Raman lines were met within 2.1%, but three were 13 to 15% off."}, "notes": ["The lines' areas aren't calculated.", "The magnetic order has less symmetry than the atoms, and the modes are averaged over its domains, so any splitting that it causes is left out.", "Scattering by magnons is left out.", "The k-points can move a metal's low modes far: in our tests a denser mesh raised one by half in one metal, and made a large imaginary one real in another.", "The values leave out spin–orbit coupling.", "The remaining notes are on the crystal's structure and ground state.", "r²SCAN can give a metal moments that are too large, or that the real one lacks, and can choose the wrong order."], "caution": "Some of these results are doubtful; see the notes after them.", "structure": {"cell": {"a": 6.924}, "sites": [["Mn", "4a", 0, 0, 0], ["Cu", "16e", 0.6256, 0.6256, 0.6256], ["Sn", "4c", 0.25, 0.25, 0.25]], "relaxed_in": "r²SCAN", "starting_structure": "a calculated one from the Materials Project"}, "values": {"lines_allowed_by_symmetry": 5, "strongest_line_cm-1": null, "strongest_line_percent_of_area": null, "strongest_line_efficiency_1e-9_per_cm_per_sr": null, "total_efficiency_1e-9_per_cm_per_sr": null, "lines": [{"frequency_cm-1": 127, "symmetry": "T2", "kinetic_energy_and_motion": "Sn 48%, Cu 41%"}, {"frequency_cm-1": 140, "symmetry": "T2", "kinetic_energy_and_motion": "Mn 76%, Sn 24%"}, {"frequency_cm-1": 177, "symmetry": "E", "kinetic_energy_and_motion": "Cu 100%"}, {"frequency_cm-1": 240, "symmetry": "T2", "kinetic_energy_and_motion": "Cu 99%"}, {"frequency_cm-1": 331, "symmetry": "A1", "kinetic_energy_and_motion": "Cu 100%"}], "optical_modes_by_where_symmetry_allows_them": {"Raman": "A1 + E", "Raman and infrared": "3T2", "neither Raman nor infrared": "T1"}}, "ground_state": {"method": "r²SCAN", "program": "dft", "energy_above_hull_meV_per_atom": 5, "magnetic_order": "antiferromagnetic"}, "notes_on_the_results": {"notes": ["In r²SCAN the crystal has no gap, so any laser would be in resonance.", "A separate calculation of its harmonic spectrum, by frozen waves, found no imaginary mode at its own wavevectors."]}, "run_times": {"this_property": ["r²SCAN finite-difference Γ-point phonons with their ground state (12 atoms, 500 k-points, spin-polarised): 20 min on 16 vCPUs (AMD EPYC)."]}}